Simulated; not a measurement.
{"formula": "GaSn4", "space_group": "C2/m", "property": "optical response and colour of a metal", "method": {"name": "r²SCAN", "program": "dft", "known_error": "In our tests on 21 metals, its reflectance near 633 nm missed the measured one by 4 percentage points in the median, but by 19 to 28 in copper, TiN and AuAl₂, and in an earlier test by 38 in VN."}, "notes": ["The spectrum is that of independent particles, without local fields or spin–orbit coupling. The free electrons' damping isn't calculated, but taken as 0.1 eV. The transitions between bands are smeared by 0.1 eV, and their lifetimes, which would smooth peaks and dips, are left out.", "A reflectance is a flat surface's at normal incidence, and the colour is that of its mirror reflection in daylight. They and ε are means over polarisations. The film is free-standing and has that mean ε, and the sunlight is AM1.5G. The sphere is far smaller than the wavelength, and a value for a range is a mean over photon energy.", "The lowest plasmon is taken as the first energy at which ε₁ rises through zero with an ε₂ under 2, or under 5 if that zero is sharp. The strongest peak of energy loss can lie far higher. Over 8 eV ε₁ often grazes zero, so the plasmon can be many eV wide, and another zero could have counted. Its energy hasn't been tested against measurement.", "The remaining notes are on the crystal's structure and ground state.", "r²SCAN puts grey tin, the reference for Sn, about 0.1 eV per atom too far below white tin, the metal (against the real difference in Mehl et al., arXiv:2010.07168). So a metal's formation energy can be about 0.1 eV too high for each Sn atom, as our fit to measured intermetallics also finds, with a wide scatter. That changes its energy above the hull only where elemental Sn is a competing phase."], "caution": "The crystal's structure or ground state is in some doubt; see the notes after the results.", "structure": {"cell": {"a": 9.032, "b": 8.463, "c": 8.233, "beta": 124.34}, "sites": [["Ga", "4g", 0, 0.1611, 0], ["Sn", "4i", 0.206, 0, 0.4293], ["Sn", "4i", 0.2965, 0, 0.8645], ["Sn", "8j", 0.0734, 0.3067, 0.7219]], "relaxed_in": "r²SCAN", "starting_structure": "a calculated one from the Alexandria database"}, "values": {"unscreened_plasma_energy_of_free_electrons_eV": 7.22, "least_unscreened_plasma_energy_over_polarisations_eV": 6.32, "polarisation_of_plasmon_and_onset": "in the direction in which the crystal conducts best", "lowest_plasmon_eV": 13.42, "interband_onset_eV": null, "reflectance_percent": {"450 nm": 86, "550 nm": 87, "633 nm": 87, "650 nm": 87}, "permittivity_at_633_nm": {"ε1": -43, "ε2": 23}, "interband_ε2": {"0.5 eV": 237, "0.75 eV": 143, "1 eV": 91, "1.25 eV": 60, "1.5 eV": 41, "2 eV": 21, "3 eV": 7.6, "5 eV": 1.9}, "plasmonic_quality_−ε1/ε2_at_633_nm": 1.9, "colour_CIELAB": {"L*": 95, "a*": 0, "b*": 0, "C*": 0}, "sunlight_absorbed_by_an_opaque_piece_percent": 13, "daylight_through_a_10_nm_film_percent": 11, "width_of_hyperbolic_range_eV": 0.0, "absorption_of_a_small_sphere_in_water_um2_per_um3": {"400 to 700 nm": 4.5, "700 to 1350 nm": 1.1}, "mean_interband_ε2_from_800_to_2500_nm": 104}, "ground_state": {"method": "r²SCAN", "program": "dft", "energy_above_hull_meV_per_atom": 227, "magnetic_order": "none"}, "notes_on_the_results": {"notes": ["The free electrons' plasma energy is 7.22 eV (7.9 at 11° from c, 7.4 along b and 6.3 at 24° from a). The plasmon is given for light polarised in the direction in which the crystal conducts best. With the transitions between bands, the lowest plasmon lies at 13.42 eV, where that polarisation's ε₁ rises through zero and ε₂, with the free electrons' part, is 0.14.", "For light polarised in the direction in which the crystal conducts best, the ε₂ of the transitions between bands is already over 1 at 0.3 eV, the lowest energy that is looked at, so no onset is given. A clear window, in which it stays under 1 just above the plasmon, is looked for only where the plasmon lies under 5 eV.", "At 633 nm, depending on the polarisation, the reflectance runs from 84 to 89%, a contrast of 5 points.", "The absorption of a small sphere of it in water has no strong, clear peak between 0.5 and 5 eV, but rises to 58 μm² per μm³ by 5 eV. The sphere's plasmon needs ε₁ near −3.5 and a small ε₂.", "The remaining notes are on the crystal's structure and ground state.", "Started from a learned potential's guess instead, DFT relaxes the crystal into another form, with space group C2/m and 26.23 Å³ per atom, which is 17 meV per atom lower, and which the energy above the hull doesn't count."]}, "run_times": {"this_property": ["r²SCAN single point with independent-particle optics (10 atoms, 245 k-points, 145 bands, k·p interpolation between the k-points): 71 s on 16 vCPUs (AMD EPYC)."]}}